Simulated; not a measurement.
{"formula": "Sr2Ni3Sn5", "space_group": "Ibam", "property": "orbital make-up of the electronic states", "method": {"name": "r²SCAN, with Löwdin's projections of the states", "program": "our DFT code", "known_error": "In our tests on 61 crystals, our DFT code and VASP agreed within 0.05 eV on a centre and 1 point on a share nine times in ten, but another choice of orbitals often changes a share by 10 to 60% of itself, and typically moves a centre by 0.1 eV, or by 0.3 for an early metal's d and 0.7 for a metal's p."}, "notes": ["Our DFT code projects the states on free atoms' orbitals, made orthogonal by Löwdin's method, and our own script averages over energy, so counts and shares are approximate.", "A shell's centre is the mean energy of the middle 80% of its filled states, over all its element's atoms, and its marks are the means around their 10% and 90% points. Its count includes its share of the bonds, so a formally empty shell has one too.", "Energies are from the Fermi level, and states are counted down to −12 eV, or −17 for Sn 5s and Sn 5p. A shell may have gaps between its marks, so its centre is a mean and needn't be a level. Weight in a distant band can pull a mark far out, and the centre too.", "Densities of states are of both spins, and are converged to about 5%, except beside narrow peaks and in dips. Those at the Fermi level are averaged over about 0.1 eV, so beside a steep edge they take in its tail.", "The rest of the states lies in shells that aren't named, such as most elements' outer s, or in no orbital, as between the atoms. Most metals' empty p shells aren't projected on, so their neighbours' counts and shares take in part of that weight.", "The empty d shell of Sr is projected on for the shares, and not for the counts.", "The d shell of Sr is wide enough to take in part of the neighbours' states, so its weight at the Fermi level can be too high.", "These states are calculated without spin–orbit coupling, which would split Sn 5p."], "values": {"filled_shells": {"Ni 3d": {"electrons_per_atom": 9.0, "centre_eV": -1.73, "lower_mark_eV": -2.8, "upper_mark_eV": -0.9}, "Sn 5s": {"electrons_per_atom": 1.5, "centre_eV": -7.48, "lower_mark_eV": -9.9, "upper_mark_eV": -3.1}, "Sn 5p": {"electrons_per_atom": 3.0, "centre_eV": -2.9, "lower_mark_eV": -6.6, "upper_mark_eV": -0.7}}, "states_at_the_fermi_level_per_eV_per_atom": 0.42, "mean_states_per_eV_per_atom_in_ranges_from_the_fermi_level": {"−1.5 to 0 eV": 0.89, "−0.3 to 0 eV": 0.42, "0 to 0.3 eV": 0.4, "0 to 1.5 eV": 0.34}, "shares_at_the_fermi_level_percent": {"Sn 5p": 38, "Ni 3d": 32, "Sr 4d": 17, "Sn 5s": 6, "the rest": 7}, "states_at_the_fermi_level_per_eV_per_atom_of_its_element": {"Sr 4d": 0.35, "Ni 3d": 0.45, "Sn 5s": 0.052, "Sn 5p": 0.32}}, "structure": {"cell": {"a": 10.779, "b": 12.808, "c": 6.435}, "sites": [["Sr", "8j", 0.2425, 0.361, 0], ["Ni", "4a", 0, 0, 0.25], ["Ni", "8j", 0.1131, 0.6289, 0], ["Sn", "4b", 0.5, 0, 0.25], ["Sn", "8g", 0, 0.2455, 0.25], ["Sn", "8j", 0.1537, 0.0942, 0]], "relaxed_in": "r²SCAN", "starting_structure": "a calculated one from the Alexandria database"}, "ground_state": {"method": "r²SCAN", "program": "our DFT code", "energy_above_hull_meV_per_atom": 37, "magnetic_order": "none"}, "notes_on_the_results": {"notes": ["Within 1.5 eV of the Fermi level the density of states, per eV and atom and averaged over about 0.1 eV, is highest (2.29) at the lower end of that range. Within 1.5 eV of the Fermi level it is lowest (0.25) at +1.05 eV."]}, "run_times": {"this_property": ["Our DFT code, r²SCAN single point with density of states, 2 runs (20 atoms, 7×7×7 k-mesh, 12×12×12 k-mesh for the density of states): 5.1 to 5.2 min each on 16 vCPUs (Intel Xeon).", "Of these, the runs added for the analysis of the shells (methods run: r²SCAN) used 83 vCPU-minutes.", "Of these, the runs added for the analysis of the Fermi level (methods run: r²SCAN) used 82 vCPU-minutes.", "A calculation may also rest on runs that weren't added for it."]}}